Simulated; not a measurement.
{"formula": "Cu2O(AsO4)", "space_group": "Pnnm", "property": "phonon spectrum", "method": {"name": "harmonic phonons by finite displacements in r²SCAN", "program": "Our DFT code for the forces and phonopy 4.13 for the interpolation, with our own scripts for the force constants and sums", "known_error": "In our tests of r²SCAN, 11 of 136 crystals with a measured structure had an imaginary mode, and in 7 crystals whose lowest mode was at 20i to 73i cm⁻¹, VASP's lay within 9 cm⁻¹ of it."}, "notes": ["The force constants are from frozen waves at 8 distinct wavevectors, on a superlattice that is at least 11 Å across.", "The electrons are smeared by 0.15 eV, which weakens any anomaly that comes from the Fermi surface.", "The zone's boundary is listed only where a wave doubles the cell.", "The k-points can move a metal's low modes far: in our tests a denser mesh raised one by half in one metal, and made a large imaginary one real in another.", "The spectrum is that of this magnetic state, and weak moments that the real metal lacks could hide an instability.", "The dispersion's lines are in the reciprocal axes of the conventional cell, and run from Γ up to the wave that doubles the primitive cell. A point with * is interpolated, which is least sure for the lowest branches, and can make a real mode imaginary. Only the lowest and the highest modes are listed, and … stands for the rest.", "A negative frequency is an imaginary one.", "Wavevectors q are in the reciprocal axes of the conventional cell.", "The remaining notes are on the crystal's structure and ground state.", "Without a U, r²SCAN can turn an insulating oxide or halide with moments into a metal.", "r²SCAN can give a metal moments that are too large, or that the real one lacks, and can choose the wrong order."], "caution": "Some of these results are doubtful; see the notes after them.", "structure": {"cell": {"a": 8.163, "b": 8.74, "c": 5.723}, "sites": [["Cu", "4e", 0, 0, 0.2465], ["Cu", "4g", 0.3507, 0.1106, 0], ["As", "4g", 0.2653, 0.7493, 0], ["O", "4g", 0.1277, 0.068, 0], ["O", "4g", 0.3652, 0.575, 0], ["O", "4g", 0.4086, 0.891, 0], ["O", "8h", 0.152, 0.7629, 0.2438]], "relaxed_in": "r²SCAN", "starting_structure": "a calculated one from the Materials Project"}, "values": {"has_imaginary_modes": true, "most_imaginary_frequency_cm-1": -157, "most_imaginary_at": "Γ", "highest_frequency_cm-1": 839, "optical_frequencies_at_gamma_cm-1": [-157, -61, 61, 67, 91, 95, 98, 101, 110, 112, 112, 118, 125, 130, 132, 138, 149, 153, 155, 159, 166, 170, 171, 185, 191, 192, 195, 199, 212, 223, 226, 233, 238, 238, 241, 246, 249, 250, 257, 262, 263, 283, 290, 290, 307, 311, 325, 331, 332, 342, 346, 355, 357, 358, 358, 360, 400, 425, 430, 439, 440, 453, 456, 457, 457, 479, 485, 505, 505, 565, 566, 582, 582, 599, 601, 652, 659, 728, 733, 742, 757, 757, 768, 785, 786, 791, 791, 797, 798, 816, 816, 831, 839], "frequencies_at_zone_boundary_cm-1": {"q = (0, 1/2, 0)": [-94, -94, 28, 28, 51, 51, 60, 60, 86, 86, 97, 97, 112, 112, 116, 116, 138, 138, 140, 140, 154, 154, 163, 163, 174, 174, 185, 185, 196, 196, 205, 205, 224, 224, 241, 241, 242, 242, 249, 249, 255, 255, 262, 262, 292, 292, 297, 297, 316, 316, 327, 327, 340, 340, 349, 349, 360, 360, 386, 386, 425, 425, 442, 442, 456, 456, 458, 458, 480, 480, 506, 506, 565, 565, 582, 582, 600, 600, 655, 655, 732, 732, 749, 749, 763, 763, 789, 789, 789, 789, 797, 797, 818, 818, 833, 833], "q = (1/2, 1/2, 0)": [-93, -93, 64, 64, 70, 70, 84, 84, 89, 89, 103, 103, 108, 108, 109, 109, 120, 120, 141, 141, 157, 157, 165, 165, 171, 171, 176, 176, 183, 183, 218, 218, 220, 220, 237, 237, 237, 237, 241, 241, 261, 261, 268, 268, 284, 284, 301, 301, 325, 325, 328, 328, 338, 338, 360, 360, 360, 360, 378, 378, 427, 427, 437, 437, 456, 456, 460, 460, 483, 483, 502, 502, 565, 565, 582, 582, 597, 597, 658, 658, 732, 732, 748, 748, 763, 763, 789, 789, 789, 789, 797, 797, 819, 819, 833, 833], "q = (1/2, 0, 0)": [-80, -80, 51, 51, 55, 55, 83, 83, 89, 89, 103, 103, 113, 113, 117, 117, 130, 130, 132, 132, 144, 144, 170, 170, 174, 174, 182, 182, 192, 192, 213, 213, 219, 219, 232, 232, 234, 234, 245, 245, 253, 253, 275, 275, 285, 285, 302, 302, 315, 315, 335, 335, 342, 342, 357, 357, 360, 360, 382, 382, 424, 424, 437, 437, 455, 455, 460, 460, 486, 486, 500, 500, 565, 565, 583, 583, 597, 597, 658, 658, 730, 730, 748, 748, 764, 764, 789, 789, 789, 789, 798, 798, 819, 819, 834, 834], "q = (1/2, 1/2, 1/2)": [-16, -16, 87, 87, 92, 92, 95, 95, 107, 107, 119, 119, 124, 124, 140, 140, 143, 143, 150, 150, 169, 169, 177, 177, 179, 179, 193, 193, 194, 194, 202, 202, 226, 226, 227, 227, 238, 238, 240, 240, 274, 274, 275, 275, 294, 294, 309, 309, 318, 318, 330, 330, 338, 338, 347, 347, 370, 370, 382, 382, 414, 414, 426, 426, 480, 480, 494, 494, 497, 497, 529, 529, 530, 530, 537, 537, 600, 600, 664, 664, 732, 732, 742, 742, 749, 749, 781, 781, 782, 782, 793, 793, 815, 815, 830, 830], "q = (0, 0, 1/2)": [16, 16, 76, 76, 95, 95, 107, 107, 107, 107, 122, 122, 135, 135, 141, 141, 148, 148, 153, 153, 157, 157, 159, 159, 163, 163, 187, 187, 194, 194, 213, 213, 231, 231, 237, 237, 246, 246, 256, 256, 263, 263, 274, 274, 294, 294, 295, 295, 316, 316, 317, 317, 349, 349, 350, 350, 356, 356, 386, 386, 411, 411, 433, 433, 476, 476, 496, 496, 504, 504, 529, 529, 532, 532, 535, 535, 602, 602, 661, 661, 729, 729, 742, 742, 753, 753, 781, 781, 781, 781, 793, 793, 812, 812, 831, 831], "q = (1/2, 0, 1/2)": [43, 43, 70, 70, 84, 84, 97, 97, 111, 111, 116, 116, 117, 117, 141, 141, 144, 144, 157, 157, 167, 167, 173, 173, 178, 178, 184, 184, 208, 208, 211, 211, 220, 220, 233, 233, 233, 233, 253, 253, 256, 256, 287, 287, 294, 294, 311, 311, 318, 318, 326, 326, 340, 340, 341, 341, 360, 360, 386, 386, 422, 422, 424, 424, 478, 478, 497, 497, 497, 497, 529, 529, 532, 532, 536, 536, 600, 600, 664, 664, 729, 729, 744, 744, 750, 750, 782, 782, 783, 783, 794, 794, 813, 813, 831, 831], "q = (0, 1/2, 1/2)": [56, 56, 72, 72, 77, 77, 98, 98, 112, 112, 113, 113, 131, 131, 142, 142, 150, 150, 156, 156, 161, 161, 173, 173, 183, 183, 184, 184, 187, 187, 220, 220, 222, 222, 234, 234, 238, 238, 248, 248, 273, 273, 275, 275, 284, 284, 306, 306, 309, 309, 319, 319, 347, 347, 351, 351, 375, 375, 377, 377, 413, 413, 428, 428, 479, 479, 496, 496, 503, 503, 529, 529, 534, 534, 534, 534, 602, 602, 661, 661, 731, 731, 742, 742, 753, 753, 781, 781, 781, 781, 792, 792, 814, 814, 830, 830]}, "dispersion_cm-1": {"(ζ, 0, 0)": {"ζ = 0": [-157, -61, 0, 0, 0, 61, 67, 91, 95, 98, 101, 110, 112, 112, 118, 125, 130, "…", 798, 816, 816, 831, 839], "ζ = 1/4*": [-132, -19, 28, 31, 32, 47, 84, 86, 88, 94, 102, 104, 107, 109, 112, "…", 798, 817, 817, 831, 837], "ζ = 1/2": [-80, -80, 51, 51, 55, 55, 83, 83, 89, 89, 103, 103, 113, 113, 117, 117, 130, 130, 132, 132, 144, 144, 170, 170, 174, 174, 182, 182, 192, 192, "…", 789, 789, 789, 789, 798, 798, 819, 819, 834, 834]}, "(0, ζ, 0)": {"ζ = 0": [-157, -61, 0, 0, 0, 61, 67, 91, 95, 98, 101, 110, 112, 112, 118, 125, 130, "…", 798, 816, 816, 831, 839], "ζ = 1/4*": [-138, -68, 17, 27, 42, 48, 53, 86, 93, 94, 97, 103, 107, 112, 115, "…", 798, 817, 817, 831, 837], "ζ = 1/2": [-94, -94, 28, 28, 51, 51, 60, 60, 86, 86, 97, 97, 112, 112, 116, 116, 138, 138, 140, 140, 154, 154, 163, 163, 174, 174, 185, 185, 196, 196, "…", 789, 789, 789, 789, 797, 797, 818, 818, 833, 833]}, "(0, 0, ζ)": {"ζ = 0": [-157, -61, 0, 0, 0, 61, 67, 91, 95, 98, 101, 110, 112, 112, 118, 125, 130, "…", 798, 816, 816, 831, 839], "ζ = 1/4*": [-49, -48, 27, 44, 81, 88, 94, 96, 99, 103, 104, 104, 124, 127, 135, "…", 794, 815, 815, 830, 836], "ζ = 1/2": [16, 16, 76, 76, 95, 95, 107, 107, 107, 107, 122, 122, 135, 135, 141, 141, 148, 148, 153, 153, 157, 157, 159, 159, 163, 163, 187, 187, 194, 194, "…", 781, 781, 781, 781, 793, 793, 812, 812, 831, 831]}}, "density_of_states": {"bin_width_cm-1": 50, "percent_of_modes": [1, 7, 11, 11, 10, 7, 8, 5, 4, 6, 4, 4, 1, 2, 4, 8, 4], "percent_imaginary": 1.3}, "mean_frequency_cm-1": null, "zero_point_energy_meV_per_atom": null, "vibrational_entropy_J_per_K_mol_atoms": null, "isochoric_heat_capacity_J_per_K_mol_atoms": null}, "ground_state": {"method": "r²SCAN", "program": "our DFT code", "energy_above_hull_meV_per_atom": 43, "magnetic_order": "antiferromagnetic"}, "notes_on_the_results": {"notes": ["The imaginary modes weren't calculated again with more k-points, although too few can make one where the bands are steep.", "There are imaginary modes at 5 of the 8 wavevectors that were calculated. The lowest calculated mode is 157i cm⁻¹ at Γ. It has 70% of its kinetic energy on O and 24% on Cu. O moves furthest. So in r²SCAN the crystal would distort at 0 K, but that functional can invent such a mode in a magnetic metal. In our test it gave a stable ferromagnet (hcp Co) a mode of about 250i cm⁻¹ in two codes, where PBEsol has a real one at 266 cm⁻¹.", "The sums over the modes don't count as values, since they need every mode to be real. With every imaginary mode, which is 1.3% of all, taken as a real one of the same size, the sums over the zone give a mean frequency of 368 cm⁻¹, a zero-point energy of 68.5 meV per atom, and at 298 K an entropy of 20.6 and a heat capacity of 18.7 J/(K·mol of atoms). The lowest gap in the spectrum runs from 400 to 409 cm⁻¹.", "It's calculated as a metal, without LO–TO splitting, so if the real crystal has a gap, the top of each band of modes may be too low.", "The forces are those of its calculated antiferromagnetic order at 0 K.", "The remaining notes are on the crystal's structure and ground state.", "Another structure of this formula, one from the Materials Project in space group P2_1/c, lies 5 meV per atom below the crystal."]}, "run_times": {"this_property": ["Our DFT code, r²SCAN single point, 126 runs (spin-polarised): from 46 s (32 atoms, 128 k-points) to 12 min (64 atoms, 64 k-points) on 16 vCPUs, summing to 7.4 h.", "phonopy, phonon spectrum and thermal properties from given force constants (32 atoms): 3 s on 4 vCPUs (AMD EPYC).", "phonopy, phonon density of states from given force constants (32 atoms): 2 s on 4 vCPUs (AMD EPYC).", "phonopy, phonon dispersion from given force constants (32 atoms): 2 s on 4 vCPUs (AMD EPYC).", "Together these used 118 vCPU-hours."]}}